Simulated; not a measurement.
{"formula": "Tl2BeF4", "space_group": "Pnma", "property": "Seebeck coefficient against doping and temperature", "of": {"carriers": "electrons"}, "method": {"name": "Boltzmann equation at a constant relaxation time, on r²SCAN's bands with spin–orbit coupling", "program": "The DFT code and BoltzTraP2 26.3.1", "known_error": "In our only tests with gaps over 1 eV in r²SCAN, on three oxides and TiCoSb, whose gaps reach 2.2 eV, it fell short of all 14 measured coefficients, typically by a third. Our checks add no k-points between the lines that a note describes, so a value can occasionally be off by several times what they show, above all where many bands cross near an edge, as in a supercell."}, "notes": ["Each mass is that of one parabolic band with as many electrons and the same conductivity or Seebeck coefficient.", "The values without an axis are for grains of all orientations side by side.", "While one sign of carrier conducts, the coefficient depends on how the relaxation time changes with energy, and not on its length. The second set of values has scattering in proportion to the density of states, which in doped crystals missed measurements by more, nearly always falling short, and sometimes had the wrong sign.", "The highest power factor is sought among the dopings of 10¹⁷ to 10²¹ per cm³ that give the coefficient the carriers' own sign, and leave the Fermi level within 0.5 eV of the gap.", "Doping only moves the Fermi level in the static crystal's bands, which is crude at 10²¹ per cm³. Phonon drag and polarons are left out, and whether the crystal can be so doped or so heated isn't calculated.", "The remaining notes are on the crystal's structure and ground state.", "Without spin–orbit coupling, the gap in r²SCAN of a halide of Tl or Pb is typically about 10% too narrow.", "With spin–orbit coupling a gap in r²SCAN is usually too narrow, so it needn't be nearer the real one than the gap without."], "structure": {"cell": {"a": 7.705, "b": 5.772, "c": 10.292}, "sites": [["Tl", "4c", 0.0154, 0.25, 0.1895], ["Tl", "4c", 0.3345, 0.25, 0.9085], ["Be", "4c", 0.2576, 0.25, 0.5794], ["F", "4c", 0.2009, 0.25, 0.4335], ["F", "4c", 0.4571, 0.25, 0.5927], ["F", "8d", 0.1789, 0.0295, 0.6429]], "relaxed_in": "r²SCAN", "starting_structure": "a measured one from the Crystallography Open Database"}, "values": {"net_doping_per_cm3": [1e+18, 1e+19, 1e+20, 1e+21], "seebeck_coefficient_microvolt_per_K": {"300 K": [-524, -328, -152, -55], "600 K": [-634, -437, -248, -101], "900 K": [-700, -502, -308, -136]}, "seebeck_coefficient_with_scattering_by_density_of_states_microvolt_per_K": {"300 K": [-464, -268, -94, -6], "600 K": [-555, -357, -167, -25], "900 K": [-615, -417, -223, -58]}, "seebeck_coefficient_by_axis_microvolt_per_K": {"a": {"300 K": [-526, -330, -158, -56], "600 K": [-642, -444, -255, -97], "900 K": [-700, -502, -307, -127]}, "b": {"300 K": [-522, -326, -148, -61], "600 K": [-630, -433, -244, -114], "900 K": [-706, -508, -316, -154]}, "c": {"300 K": [-524, -328, -153, -49], "600 K": [-632, -434, -245, -91], "900 K": [-692, -494, -299, -124]}}, "conductivity_over_relaxation_time_1e18_per_ohm_m_s": {"300 K": [0.034, 0.34, 3.3, 23], "600 K": [0.029, 0.28, 2.7, 20], "900 K": [0.023, 0.22, 2.2, 17]}, "conductivity_over_relaxation_time_by_axis_1e18_per_ohm_m_s": {"a": {"300 K": [0.029, 0.29, 2.8, 23], "600 K": [0.025, 0.25, 2.5, 20], "900 K": [0.02, 0.2, 2.0, 16]}, "b": {"300 K": [0.04, 0.4, 3.8, 23], "600 K": [0.032, 0.32, 3.0, 22], "900 K": [0.025, 0.25, 2.5, 20]}, "c": {"300 K": [0.034, 0.34, 3.2, 23], "600 K": [0.028, 0.28, 2.7, 20], "900 K": [0.022, 0.22, 2.1, 16]}}, "fermi_level_above_the_conduction_band_bottom_eV": {"300 K": [-0.09, -0.03, 0.05, 0.21], "600 K": [-0.25, -0.13, 0.0, 0.18], "900 K": [-0.44, -0.26, -0.08, 0.15]}, "conductivity_mass_in_electron_masses": {"300 K": [0.82, 0.82, 0.87, 1.2], "600 K": [0.99, 0.99, 1.0, 1.4], "900 K": [1.2, 1.3, 1.3, 1.6]}, "seebeck_mass_in_electron_masses": {"300 K": [1.3, 1.3, 1.3, 1.9], "600 K": [1.5, 1.5, 1.5, 1.8], "900 K": [1.6, 1.7, 1.7, 1.8]}, "highest_power_factor_over_relaxation_time_1e10_W_per_m_K2_s": {"300 K": 7.9, "600 K": 22, "900 K": 33}, "doping_at_that_power_factor_per_cm3": {"300 K": 2e+20, "600 K": 5e+20, "900 K": 7e+20}, "seebeck_coefficient_at_that_power_factor_microvolt_per_K": {"300 K": -106, "600 K": -136, "900 K": -165}, "gap_of_these_bands_eV": 4.47}, "ground_state": {"method": "r²SCAN", "program": "dft", "energy_above_hull_meV_per_atom": 0, "magnetic_order": "none"}, "notes_on_the_results": {"notes": ["The bands have a gap of 4.47 eV, against a gap of 4.77 eV without spin–orbit coupling.", "Within 0.3 eV of their bottom, the conduction bands have minima at a point near k = (0.5, 0.36, 0) (2 valleys), at a point near k = (0.5, 0.38, 0) (2 valleys, 0.11 eV higher) and at the zone-boundary point k = (0.5, 0.5, 0) (one valley, shared by 2 bands, 0.20 eV higher). Here k is in the reciprocal axes of the conventional cell. Valleys with a barrier of under 15 meV between them count as one. Where two bands cross, the interpolation can make the crossing look like a valley.", "The sums count the calculated bands' states within 1.2 eV of the band edges, with BoltzTraP2's limit on the Fermi function's argument (fd._FD_XMAX) set to 60. For the second set, our script finds the mean squared velocity at each energy in bins of 0.005 meV, on up to eight randomly shifted k-meshes.", "BoltzTraP2 interpolated the bands from 383 k-points that symmetry leaves distinct, and misses further points near the edges by about 1 meV. The crystal's lattice planes lie up to 10.3 Å apart, so each k-point near a band edge was put on a line of 12 across the zone, at right angles to those planes. As a check, the sums were repeated with lines of half as many, and with a Fourier series that is smoother from one line to the next, each time with other random shifts. That changes the given tables of Seebeck coefficients and conductivities by 2% or less, with a coefficient's size taken as at least 86 μV/K and at most 500."]}, "run_times": {"this_property": ["r²SCAN+SOC single point with band energies, 3 runs (28 atoms, 24 k-points): from 42 s (bands at 24 k-points) to 1.9 min (bands at 112 k-points) on 16 vCPUs (Intel Xeon), summing to 3.5 min.", "r²SCAN+SOC single point with band energies, 2 runs (28 atoms, 24 k-points): 3.6 min (bands at 127 k-points) and 4.7 min (bands at 126 k-points) on 16 vCPUs (Intel Xeon).", "BoltzTraP2, band interpolation and Boltzmann transport, 3 runs (28 atoms, 16 bands): from 17 s (252 irreducible k-points) to 20 s (383 irreducible k-points) on 4 vCPUs (AMD EPYC), summing to 56 s.", "BoltzTraP2, band interpolation and search for valleys (28 atoms, 16 bands, 136 irreducible k-points): 2 s on 4 vCPUs (AMD EPYC).", "Together these used 3.2 vCPU-hours."]}}